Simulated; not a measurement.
{"formula": "Ra3AmTa2O9", "space_group": "P-3m1", "property": "magnetic ground state among collinear orders", "method": {"name": "r²SCAN", "program": "dft", "known_error": "On compounds of Ce, Yb and the actinides in our tests, it told rightly whether a magnet has a net moment or is an antiferromagnet in 29 of 41, and gave moments to 30 of 43 that have no magnetic order."}, "notes": ["The moments are spins alone, and a site's is that within a sphere whose radius is about 0.4 of its atom's shortest bond.", "The values with spin–orbit coupling rest on a further run, with no atom moved and the spins started along c. All the others leave it out.", "The polarisation is averaged over about 0.1 eV.", "Nearly all the compounds of Am and Ra from which the hull is built are copies of like elements' compounds, so a missing competing phase is likelier than usual.", "A partly filled 5f shell has several states in r²SCAN, and a calculation can end in one that is up to 0.1 eV per atom above the lowest, with another gap and another ranking of the magnetic orders. In our tests against measurement, r²SCAN bound trivalent americium too weakly, by about 0.8 eV for each Am atom, and tetravalent by 0.4. So it can make americium divalent where it really isn't.", "The moments on americium are the spins alone, without the orbital moment. In trivalent americium, the usual kind, the orbital moment cancels the spin, so americium may really have no moment.", "Without a U, r²SCAN can turn an insulating oxide or halide with moments into a metal.", "r²SCAN can give a metal moments that are too large, or that the real one lacks, and can choose the wrong order."], "caution": "Some of these results are doubtful; see the notes after them.", "structure": {"cell": {"a": 6.042, "c": 7.5}, "sites": [["Ra", "1a", 0, 0, 0], ["Ra", "2d", "1/3", "2/3", 0.3279], ["Am", "1b", 0, 0, 0.5], ["Ta", "2d", "1/3", "2/3", 0.8383], ["O", "3e", 0.5, 0, 0], ["O", "6i", 0.1805, 0.8195, 0.6934]], "relaxed_in": "r²SCAN", "starting_structure": "a guess, made by putting other elements into another crystal's structure, with its cell estimated from like compounds, by learned potentials and a fit to DFT's volumes"}, "values": {"magnetic_order": "ferromagnetic", "kind_of_order_is_decided_in_this_method": true, "net_moment_μB_per_formula_unit": 7.0, "magnetisation_T": 0.34, "site_moments_μB": {"Am": 5.84, "Ta": 0.07}, "spin_polarisation_at_fermi_level_percent": 100, "whole_band_gap_of_the_insulating_spin_eV": 4.04, "with_spin_orbit": {"sizes_of_spin_moments_μB": {"Am": 5.6}, "net_spin_moment_μB_per_formula_unit": 6.82}, "without_it_on_the_same_k_points": {"sizes_of_spin_moments_μB": {"Am": 5.85}, "net_spin_moment_μB_per_formula_unit": 7.0}, "list_of_orders": [{"order": "parallel spins", "energy_meV_per_magnetic_atom": 0}, {"order": "spins opposed in 2/3 of the Am–Am pairs at 6.04 Å and all at 7.50 Å", "energy_meV_per_magnetic_atom": 4.3}, {"order": "spins opposed in 2/3 of the Am–Am pairs at 6.04 Å and none at 7.50 Å", "energy_meV_per_magnetic_atom": 5.6}, {"order": "spins opposed in none of the Am–Am pairs at 6.04 Å and all at 7.50 Å", "energy_meV_per_magnetic_atom": 7.1}]}, "ground_state": {"method": "r²SCAN", "program": "dft", "energy_above_hull_meV_per_atom": 0}, "notes_on_the_results": {"notes": ["By their coarse meshes of k-points, the list's energies can be several meV off.", "This is the lowest state found from 12 collinear starts. The list's distances and energies, per Am, are from rougher runs with fewer k-points, on the structure relaxed from parallel spins. With the full k-points, and relaxed only where that promised a gain, the best other state lies 4.8 meV per Am higher.", "It is a half-metal, with its gap in the minority spin. r²SCAN puts the filled 5f levels of americium too high and the empty ones too low, which can close a gap, and then makes its magnetic order and spin polarisation unreliable.", "Spin–orbit coupling takes the ground state's density of states at the Fermi level from 0.16 to 0.20 per eV per atom."]}}